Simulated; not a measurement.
{"formula": "Ag2PdF6", "space_group": "P4_2/mnm", "property": "surface energy and band edges", "of": {"face": "(1 0 1)", "termination": "AgF, with F at 0.27 Å beneath it as cut"}, "method": {"name": "r²SCAN on a slab, with HSE06 for the band edges that are marked so", "program": "dft", "known_error": "In our tests on ten faces, ionisation energies were on average 0.4 eV off in HSE06 and 0.8 in r²SCAN, and up to 1.1 and 1.7 too low (MgO), and seven faces' affinities 0.3 and 0.4 eV off on average, and up to 0.9 and 1.2; the surface energy is untested."}, "notes": ["The cut breaks 13.6 Ag–F (2.30 to 2.36 Å) bonds per nm², for the two new faces together.", "The slab is bare and stoichiometric. A learned potential (PET-OMat) chose its cut and starting positions, from which r²SCAN relaxed it, with its middle held. A reconstruction may have been missed.", "The remaining notes are on the crystal's structure and ground state.", "r²SCAN puts Cu's and Ag's filled d levels too high, so such a compound's gap is typically 1 to 2 eV too narrow, and can close."], "values": {"surface_energy_J_per_m2": 0.33, "ionisation_energy_eV": 6.85, "electron_affinity_eV": 5.84, "ionisation_energy_hse06_eV": 7.62, "electron_affinity_hse06_eV": 5.66, "gap_at_face_eV": 1.01, "tensile_surface_stress_averaged_over_directions_N_per_m": 0.0, "outer_atoms_move_out_from_slab_middle_A": {"F": -0.25, "Ag": -0.37}}, "structure": {"cell": {"a": 5.101, "c": 10.359}, "sites": [["Ag", "4e", 0, 0, 0.3374], ["Pd", "2a", 0, 0, 0], ["F", "4f", 0.2701, 0.2701, 0], ["F", "8j", 0.3173, 0.3173, 0.3606]], "relaxed_in": "r²SCAN", "starting_structure": "a calculated one from the Open Quantum Materials Database", "slab": {"atoms": 90, "thickness_A": 22.9, "surface_cell": {"a": 5.1, "b": 11.55, "gamma": 90.0}}}, "ground_state": {"method": "r²SCAN", "program": "dft", "energy_above_hull_meV_per_atom": 0, "magnetic_order": "none"}, "run_times": {"this_property": ["The learned potential PET-OMat, first guess at the structure, which DFT may not use (18 atoms): 11 s on 4 vCPUs (AMD EPYC).", "The learned potential PET-OMat, screening and relaxations of candidate slabs, 3 runs (at most 128 atoms): from 38 s (1 face) to 11 min (13 faces) on 16 vCPUs (AMD EPYC), summing to 13 min.", "r²SCAN relaxation in a fixed cell, 5 runs (cell with vacuum): from 15 s (36 atoms, 16 k-points, 3 steps) to 2.5 min (90 atoms, 6 k-points, 5 steps) on 16 vCPUs (Intel Xeon), summing to 6.5 min.", "r²SCAN relaxation in a fixed cell (18 atoms, 16 k-points, cell with vacuum, 4 steps): 32 s on 4 vCPUs (Intel Xeon).", "r²SCAN single point, 5 runs (cell with vacuum): from 21 s (54 atoms, 6 k-points) to 89 s (90 atoms, 8 k-points) on 16 vCPUs (Intel Xeon), summing to 3.4 min.", "r²SCAN single point, 7 runs: from 13 s (18 atoms, 48 k-points) to 55 s (54 atoms, 4 k-points, cell with vacuum) on 4 vCPUs (Intel Xeon), summing to 3.0 min.", "r²SCAN single point with band energies, 3 runs (cell with vacuum): from 29 s (36 atoms, 16 k-points, bands at 17 k-points) to 2.0 min (90 atoms, 8 k-points, bands at 18 k-points) on 16 vCPUs (Intel Xeon), summing to 3.3 min.", "r²SCAN single point with band energies, 2 runs (18 atoms, bands at 1 k-point): 17 s (32 k-points) and 22 s (64 k-points) on 4 vCPUs (Intel Xeon).", "HSE06 single point with band energies (18 atoms, 64 k-points, bands at 2 k-points): 41 s on 16 vCPUs (AMD EPYC).", "HSE06 single point, 3 runs (cell with vacuum): from 22 s (18 atoms, 9 k-points) to 5.2 min (54 atoms, 6 k-points) on 16 vCPUs (Intel Xeon), summing to 8.2 min.", "Together these used 9.6 vCPU-hours.", "These runs were for 3 cuts of its faces together."]}}